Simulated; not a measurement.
{"formula": "Mn2Rh3Ir2", "space_group": "C2/m", "property": "electric field gradients and quadrupole couplings", "method": {"name": "r²SCAN", "program": "dft", "known_error": "These runs use the DFT code's usual PAW data, as the ground state did."}, "notes": ["The gradients are for atoms at rest. Vzz is the tensor's principal value of largest size. A coupling is the size of eQVzz/h, for the isotope's tabulated quadrupole moment Q (Stone, IAEA, INDC(NDS)-0833, 2021). A site's number counts its element's sites in the structure's order.", "Spin–orbit coupling is left out, which can move the gradients at and beside Ir. In our tests it moved some heavy elements' by next to nothing, and Bi's in Bi₂Se₃ by over half.", "The gradients are those of the magnetic state, whose order, uneven filling of the orbitals or slight distortion can give a site a gradient or an asymmetry that the structure's symmetry forbids. Where it makes a site's atoms differ, the largest is given. An NQR line leaves out the hyperfine field of that order, which would split it.", "The remaining notes are on the crystal's structure and ground state.", "r²SCAN can give a metal moments that are too large, or that the real one lacks, and can choose the wrong order."], "caution": "Some of these results are doubtful; see the notes after them.", "structure": {"cell": {"a": 8.542, "b": 3.77, "c": 6.061, "beta": 98.11}, "sites": [["Mn", "4i", 0.4303, 0, 0.2814], ["Rh", "2a", 0, 0, 0], ["Rh", "4i", 0.2858, 0, 0.8556], ["Ir", "4i", 0.1392, 0, 0.4302]], "relaxed_in": "r²SCAN", "starting_structure": "a calculated one from the Alexandria database"}, "values": {"sites": {"Mn": {"Vzz_1e21_V_per_m2": -1.05, "asymmetry": 0.82, "isotope": "55Mn", "quadrupole_coupling_size_MHz": 8.36, "highest_NQR_line_MHz": 2.28}, "Rh1": {"Vzz_1e21_V_per_m2": -2.07, "asymmetry": 0.32}, "Rh2": {"Vzz_1e21_V_per_m2": 2.0, "asymmetry": 0.37}, "Ir": {"Vzz_1e21_V_per_m2": 1.3, "asymmetry": 0.5, "Vzz_axis": "at 62° to its shortest bond (to Ir)", "isotope": "191Ir", "quadrupole_coupling_size_MHz": 25.6, "highest_NQR_line_MHz": 13.3}}}, "ground_state": {"method": "r²SCAN", "program": "dft", "energy_above_hull_meV_per_atom": 40, "magnetic_order": "antiferromagnetic"}, "notes_on_the_results": {"notes": ["At Ir, a coarser mesh of k-points changes the gradient by 5%.", "By Löwdin's projections in the DFT code, Ir's d orbitals hold 7.98 electrons, and dxy + dx²−y² − (dxz + dyz)/2 − dz² is +0.06, with z along the axis of Vzz. These counts move charge from anions to cations, so they compare only between sites with like neighbours, and to about 0.03 electron. A positive imbalance makes Vzz more positive, but uneven p orbitals, which aren't counted, often outweigh it.", "The gradient at Ir is less sure than the known error says.", "At Mn, Rh1 and Rh2, a coarser mesh of k-points may change the gradient by up to a quarter, or by 0.04 × 10²¹ V/m² where it is small.", "Where the asymmetry is near 1, Vzz's sign and axis say little."]}, "run_times": {"this_property": ["r²SCAN single point with electric field gradients (14 atoms, 960 k-points, spin-polarised): 70 s on 16 vCPUs (Intel Xeon).", "r²SCAN single point with electric field gradients on a coarser k-mesh as a check (14 atoms, 450 k-points, spin-polarised): 70 s on 16 vCPUs (Intel Xeon).", "r²SCAN single point (14 atoms, 450 k-points, spin-polarised): 60 s on 16 vCPUs (Intel Xeon).", "Together these used 53 vCPU-minutes."]}}